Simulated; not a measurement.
{"formula": "Cs2RbCrCl6", "space_group": "Fm-3m", "property": "orbital make-up of the electronic states", "method": {"name": "r²SCAN+U+rVV10 (U = 1 eV on Cr), with Löwdin's projections of the states", "program": "our DFT code", "known_error": "In our tests on eleven compounds of Cr to Ni, VASP's U, which acts on other orbitals than our DFT code's, gave the d states 1 to 9 points more of the valence edge, in one made the lowest empty state another band's, and moved the d states' centre up by up to 0.4 eV and the anion's p down by up to 0.6 in the five where those were compared, while another choice of orbitals often changes a share by 10 to 60% of itself."}, "notes": ["Our DFT code projects the states on free atoms' orbitals, made orthogonal by Löwdin's method, and our own script averages over energy, so counts and shares are approximate.", "A shell's centre is the mean energy of the middle 80% of its filled states, over all its element's atoms, and its marks are the means around their 10% and 90% points. Its count includes its share of the bonds, so a formally empty shell has one too.", "Energies are from the valence-band top, and states are counted down to −17 eV. A shell may have gaps between its marks, so its centre is a mean and needn't be a level. Weight in a distant band can pull a mark far out, and the centre too.", "The U lowers the filled states of the shell that it acts on and raises the empty ones, so these figures depend on its size.", "The shares of the highest filled and the lowest empty state are means over any states that are degenerate with them. Those within 0.3 eV can differ, since a flatter band nearby can outweigh that state.", "The rest of the states lies in shells that aren't named, such as most elements' outer s, or in no orbital, as between the atoms. Most metals' empty p shells aren't projected on, so their neighbours' counts and shares take in part of that weight.", "The empty d shell of Cs isn't projected on, so the other atoms' shares take in part of that weight.", "These states are calculated without spin–orbit coupling, which would split Cs 5p and Rb 4p.", "The remaining notes are on the crystal's structure and ground state.", "In our tests on five chlorides and bromides, the gap in r²SCAN with a U was up to 1.5 eV too narrow.", "r²SCAN+U+rVV10 can choose the wrong magnetic order, or give one to a crystal that really has none."], "structure": {"cell": {"a": 10.765}, "sites": [["Cs", "8c", 0.25, 0.25, 0.25], ["Rb", "4a", 0, 0, 0], ["Cr", "4b", 0.5, 0.5, 0.5], ["Cl", "24e", 0.2816, 0, 0]], "relaxed_in": "r²SCAN+U+rVV10 (U = 1 eV on Cr)", "starting_structure": "a calculated one from the Alexandria database"}, "values": {"filled_shells": {"Cs 5p": {"electrons_per_atom": 6.0, "centre_eV": -6.19, "lower_mark_eV": -6.3, "upper_mark_eV": -6.1}, "Rb 4p": {"electrons_per_atom": 6.0, "centre_eV": -8.58, "lower_mark_eV": -8.6, "upper_mark_eV": -8.3}, "Cr 3d": {"electrons_per_atom": 4.4, "centre_eV": -1.67, "lower_mark_eV": -4.0, "upper_mark_eV": 0.0}, "Cl 3p": {"electrons_per_atom": 5.6, "centre_eV": -1.25, "lower_mark_eV": -2.7, "upper_mark_eV": -0.2}}, "shares_within_0.3_eV_of_the_valence_band_top_percent": {"Cl 3p": 79, "Cr 3d": 19, "the rest": 2}, "shares_within_0.3_eV_of_the_conduction_band_bottom_percent": {"Cr 3d": 61, "Cl 3p": 31, "the rest": 8}, "shares_of_the_highest_filled_state_percent": {"Cl 3p": 49, "Cr 3d": 48, "the rest": 2}, "shares_of_the_lowest_empty_state_percent": {"Cr 3d": 62, "Cl 3p": 29, "the rest": 9}}, "ground_state": {"method": "r²SCAN+U+rVV10", "program": "our DFT code", "energy_above_hull_meV_per_atom": 11, "magnetic_order": "antiferromagnetic"}, "notes_on_the_results": {"notes": ["The highest energy at which Cs 5p holds most of the states is −6.09 eV, and the next band begins 2.55 eV above that. The highest energy at which Rb 4p holds most of the states is −8.54 eV, and the next band begins 2.20 eV above that.", "The remaining notes are on the crystal's structure and ground state.", "The spins lie 7.6 Å or more apart and hardly couple, so they would be paramagnetic at all but the lowest temperatures."]}, "run_times": {"this_property": ["Our DFT code, r²SCAN+U+rVV10 single point with density of states (20 atoms, 4×4×4 k-mesh, 9×9×9 k-mesh for the density of states, spin-polarised): 90 s on 16 vCPUs (Intel Xeon)."]}}